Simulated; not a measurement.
{"formula": "C20H44Li2N4", "space_group": "P-1", "property": "orbital make-up of the electronic states", "method": {"name": "r²SCAN+rVV10, with Löwdin's projections of the states", "program": "our DFT code", "known_error": "In our tests on 61 crystals, our DFT code and VASP agreed within 0.05 eV on a centre and 1 point on a share nine times in ten, but another choice of orbitals often changes a share by 10 to 60% of itself, and typically moves a centre by 0.1 eV, or by 0.3 for an early metal's d and 0.7 for a metal's p."}, "notes": ["Our DFT code projects the states on free atoms' orbitals, made orthogonal by Löwdin's method, and our own script averages over energy, so counts and shares are approximate.", "A shell's centre is the mean energy of the middle 80% of its filled states, over all its element's atoms, and its marks are the means around their 10% and 90% points. Its count includes its share of the bonds, so a formally empty shell has one too.", "Energies are from the valence-band top, and states are counted down to −12 eV. A shell may have gaps between its marks, so its centre is a mean and needn't be a level. Weight in a distant band can pull a mark far out, and the centre too.", "The shares of the highest filled and the lowest empty state are means over any states that are degenerate with them. Those within 0.3 eV can differ, since a flatter band nearby can outweigh that state.", "The remaining notes are on the crystal's structure and ground state.", "The gap in r²SCAN+rVV10 is typically 20 to 30% too narrow, by our tests."], "caution": "Some of these results are doubtful; see the notes after them.", "structure": {"cell": {"a": 7.674, "b": 8.805, "c": 9.04, "alpha": 108.26, "beta": 111.68, "gamma": 91.66}, "sites": [["Li", "2i", 0.0519, 0.3752, 0.0087], ["C", "2i", 0.0004, 0.4388, 0.6948], ["C", "2i", 0.043, 0.2803, 0.5921], ["C", "2i", 0.0923, 0.0109, 0.9886], ["C", "2i", 0.1399, 0.8369, 0.5296], ["C", "2i", 0.1853, 0.5558, 0.8068], ["C", "2i", 0.2572, 0.2382, 0.2498], ["C", "2i", 0.2627, 0.8544, 0.4348], ["C", "2i", 0.2862, 0.6871, 0.3296], ["C", "2i", 0.3513, 0.191, 0.0186], ["C", "2i", 0.4223, 0.709, 0.2486], ["N", "2i", 0.1058, 0.5856, 0.2078], ["N", "2i", 0.1878, 0.1803, 0.0639], ["H", "2i", 0.0647, 0.9706, 0.8536], ["H", "2i", 0.0854, 0.5089, 0.4011], ["H", "2i", 0.1257, 0.3059, 0.5241], ["H", "2i", 0.1324, 0.2267, 0.6822], ["H", "2i", 0.1105, 0.9549, 0.5938], ["H", "2i", 0.1389, 0.2401, 0.2889], ["H", "2i", 0.1625, 0.6755, 0.8745], ["H", "2i", 0.1884, 0.9346, 0.0448], ["H", "2i", 0.1958, 0.9189, 0.3473], ["H", "2i", 0.2186, 0.7887, 0.6291], ["H", "2i", 0.2614, 0.5736, 0.7309], ["H", "2i", 0.2784, 0.5091, 0.9014], ["H", "2i", 0.3062, 0.1407, 0.8811], ["H", "2i", 0.3332, 0.362, 0.3018], ["H", "2i", 0.3532, 0.1608, 0.3032], ["H", "2i", 0.359, 0.6293, 0.425], ["H", "2i", 0.3651, 0.7728, 0.1592], ["H", "2i", 0.4018, 0.9268, 0.5244], ["H", "2i", 0.4165, 0.3176, 0.0637], ["H", "2i", 0.4494, 0.5925, 0.1792], ["H", "2i", 0.4605, 0.1249, 0.077], ["H", "2i", 0.4412, 0.2201, 0.6548]], "relaxed_in": "r²SCAN+rVV10", "starting_structure": "a measured one from the Crystallography Open Database"}, "values": {"filled_shells": {"C 2p": {"electrons_per_atom": 3.0, "centre_eV": -6.35, "lower_mark_eV": -9.6, "upper_mark_eV": -3.9}, "N 2p": {"electrons_per_atom": 3.7, "centre_eV": -4.18, "lower_mark_eV": -9.0, "upper_mark_eV": -0.2}, "H 1s": {"electrons_per_atom": 0.7, "centre_eV": -6.33, "lower_mark_eV": -10.2, "upper_mark_eV": -3.6}}, "shares_within_0.3_eV_of_the_valence_band_top_percent": {"N 2p": 72, "H 1s": 11, "C 2p": 11, "the rest": 7}, "shares_within_0.3_eV_of_the_conduction_band_bottom_percent": {"H 1s": 39, "C 2p": 14, "N 2p": 2, "the rest": 44}, "shares_of_the_highest_filled_state_percent": {"N 2p": 72, "C 2p": 11, "H 1s": 10, "the rest": 8}, "shares_of_the_lowest_empty_state_percent": {"H 1s": 41, "C 2p": 12, "N 2p": 1, "the rest": 46}}, "ground_state": {"method": "r²SCAN+rVV10", "program": "our DFT code", "energy_above_hull_meV_per_atom": 102, "magnetic_order": "none"}, "notes_on_the_results": {"notes": ["What a shell has below the lowest energy that is counted, as in the 2s bands of N, O and F, is left out, so its count can be short. That limit may run through a band here, so the marks and centres of H 1s may depend on it.", "The rest of the states lies in shells that aren't named, such as most elements' outer s, or in no orbital, as between the atoms. At the conduction-band bottom it is so large that the named shells are a poor description. Most metals' empty p shells aren't projected on, so their neighbours' counts and shares take in part of that weight.", "The remaining notes are on the crystal's structure and ground state.", "Its volume ends 6% smaller than in the measured structure from which it began. The calculation leaves out thermal and zero-point expansion."]}, "run_times": {"this_property": ["Our DFT code, r²SCAN+rVV10 single point with density of states (70 atoms, 48 k-points, 392-point k-mesh for the density of states): 2.6 min on 16 vCPUs (AMD EPYC)."]}}